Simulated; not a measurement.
{"formula": "BaSr3Cu4", "space_group": "P3m1", "property": "plasma frequency and Fermi velocity", "method": {"name": "r²SCAN+rVV10", "program": "The DFT code and BoltzTraP2 26.3.1", "known_error": "In our tests on 28 metals, its plasma frequencies missed the measured ones by 13% in the median and were mostly too high, most of all in the magnets Fe and FeSn, at 1.7 and 2.6 times the measured."}, "notes": ["BoltzTraP2 interpolated the bands from 680 irreducible k-points. The sums over the Fermi surface are at 300 K, without spin–orbit coupling. The plasma frequency is Drude's, unscreened. All electrons are taken to have one mean free path λ, which isn't calculated. Correlations that make electrons heavier are left out."], "structure": {"cell": {"a": 4.302, "c": 15.779}, "sites": [["Ba", "1a", 0, 0, 0], ["Sr", "1a", 0, 0, 0.2605], ["Sr", "1b", "1/3", "2/3", 0.4976], ["Sr", "1b", "1/3", "2/3", 0.7488], ["Cu", "1a", 0, 0, 0.6229], ["Cu", "1b", "1/3", "2/3", 0.136], ["Cu", "1c", "2/3", "1/3", 0.1358], ["Cu", "1c", "2/3", "1/3", 0.623]], "relaxed_in": "r²SCAN+rVV10", "starting_structure": "a calculated one from the Open Quantum Materials Database"}, "values": {"plasma_frequency_eV": 3.16, "rms_fermi_velocity_1e5_m_per_s": 4.85, "resistivity_times_mean_free_path_1e-16_ohm_m2": 26.4, "lowest_plasma_frequency_eV": 3.14, "highest_plasma_frequency_eV": 3.18, "resistivity_times_mean_free_path_along_best_axis_1e-16_ohm_m2": 26.1, "resistivity_times_mean_free_path_along_worst_axis_1e-16_ohm_m2": 26.9}, "ground_state": {"method": "r²SCAN+rVV10", "program": "dft", "energy_above_hull_meV_per_atom": 4, "magnetic_order": "none"}, "notes_on_the_results": {"notes": ["The plasma frequency is 3.18 eV in the ab plane and 3.14 along c, with a root mean square of 3.16. On their own k-mesh, these sums have 0.51 states per eV and atom at the Fermi level.", "The resistivity times λ is 26.1 × 10⁻¹⁶ Ω m² in the ab plane and 26.9 along c, with a harmonic mean of 26.4."]}, "run_times": {"this_property": ["r²SCAN+rVV10 single point with band energies, 7 runs (8 atoms, 225 k-points): from 11 s (bands at 42 k-points) to 36 s (bands at 320 k-points) on 16 vCPUs (AMD EPYC), summing to 3.2 min.", "BoltzTraP2, band interpolation and Boltzmann transport, 4 runs (8 atoms, 5 bands): from 6 s (42 irreducible k-points) to 10 s (680 irreducible k-points) on 4 vCPUs (AMD EPYC), summing to 30 s.", "Together these used 53 vCPU-minutes."]}}